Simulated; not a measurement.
{"formula": "Sc5ZrPd4", "space_group": "P4/mmm", "property": "Bader charges", "method": {"name": "r²SCAN, with Bader's analysis of the density", "program": "our DFT code", "known_error": "In our tests on over 100 crystals, our DFT code's and VASP's mean charges of an element differed by 0.01 e in the median, and by about 0.3 e at most, in perchlorates, where our DFT code's match a calculation with all the electrons."}, "notes": ["Sites are numbered by element in the order of the structure's list, and are given only where an element's atoms differ by 0.05 e or more.", "A Bader charge is not an oxidation state: in a salt it's usually smaller, and in an alloy it also counts how the atoms share the space.", "Our own script averages the atoms' charges, and gives any maximum of the density on a bond between two like atoms of a non-metal or metalloid to those atoms.", "Electrons between the atoms, as in an electride, count as an atom's unless the density has a maximum there."], "values": {"mean_charges_e": {"Sc": 1.49, "Zr": -0.82, "Pd": -1.65}, "charges_of_unlike_sites_e": {"Sc1": 1.6, "Sc2": 1.6, "Sc3": 1.32, "Pd1": -1.59, "Pd2": -1.71}, "mean_basin_volumes_Å3": {"Sc": 11.7, "Zr": 30.7, "Pd": 25.3}}, "structure": {"cell": {"a": 3.288, "c": 17.605}, "sites": [["Sc", "1a", 0, 0, 0], ["Sc", "2g", 0, 0, 0.1882], ["Sc", "2g", 0, 0, 0.3747], ["Zr", "1d", 0.5, 0.5, 0.5], ["Pd", "2h", 0.5, 0.5, 0.0946], ["Pd", "2h", 0.5, 0.5, 0.2804]], "relaxed_in": "r²SCAN", "starting_structure": "a calculated one from the Alexandria database"}, "ground_state": {"method": "r²SCAN", "program": "our DFT code", "energy_above_hull_meV_per_atom": 27, "magnetic_order": "none"}, "run_times": {"this_property": ["Our DFT code, r²SCAN single point with Bader charges (10 atoms, 484 k-points): 23 s on 4 vCPUs (AMD EPYC)."]}}